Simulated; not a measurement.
{"formula": "HfGa2Al", "space_group": "I-4m2", "property": "relaxed structure and formation energy", "method": {"name": "r²SCAN", "program": "dft", "known_error": "On alloys and other crystals with few anions or none in our tests, it missed measured formation enthalpies by 0.05 eV per atom and volumes by 1.5% on average. Its competing phases and elements may have used one too. Put on one zero, their energies agreed within 0.13 meV per atom in nine of ten, but about one magnetic run in fifty ended in another state."}, "notes": ["A learned potential took the relaxation's first steps, and DFT finished it. No distortion of lower symmetry was looked for, except any that an order of spins or orbitals brings, so the crystal may be unstable against one.", "The values with spin–orbit coupling rest on a further run, with no atom moved. All the others leave it out.", "The hull is built from a list of measured and predicted phases of these elements, in the same method. Most of those were relaxed by a learned potential and then loosely by DFT, which in a few left the potential's cell as it was.", "In our tests the cohesive energies of 22 transition metals missed by 0.4 eV per atom on average, and a compound carries its elements' errors in proportion.", "The states at the Fermi level are averaged over about 0.1 eV.", "A label such as Ga1 counts that element's sites, in the structure's order.", "The formation energy is relative to hcp Hf, α-Ga and fcc Al.", "Our list of phases has no other structure of this formula, so none was compared."], "structure": {"cell": {"a": 3.861, "c": 9.032}, "sites": [["Hf", "2a", 0, 0, 0], ["Ga", "2b", 0, 0, 0.5], ["Ga", "2c", 0, 0.5, 0.25], ["Al", "2d", 0, 0.5, 0.75]], "relaxed_in": "r²SCAN", "before_relaxation": {"source": "a guess, made by putting other elements into another crystal's structure, and relaxing or resizing it with learned potentials", "space_group": "I-4m2", "cell": {"a": 3.866, "c": 8.999}, "sites": [["Hf", "2a", 0, 0, 0], ["Ga", "2b", 0, 0, 0.5], ["Ga", "2c", 0, 0.5, 0.25], ["Al", "2d", 0, 0.5, 0.75]]}}, "values": {"formation_energy_eV_per_atom": -0.446, "energy_above_hull_meV_per_atom": 0, "cohesive_energy_eV_per_atom": 4.35, "band_gap_eV": 0.0, "states_at_fermi_level_per_eV_per_atom": 0.25, "unenhanced_sommerfeld_coefficient_mJ_per_K2_per_mol_of_atoms": 0.59, "density_g_per_cm3": 8.51, "volume_Å3_per_atom": 16.83, "magnetic_order": "none", "formation_energy_with_spin_orbit_eV_per_atom": -0.445, "band_gap_with_spin_orbit_eV": 0.0, "states_at_fermi_level_with_spin_orbit_per_eV_per_atom": 0.25, "dimensions_of_bonding": 3, "is_polar": false, "nearest_neighbours_Å": {"Ga–Al": 2.73, "Hf–Ga": 2.73}, "neighbours": {"Hf": "8 Ga (4 at 2.73 and 4 at 2.97 Å) and 4 Al at 2.97 Å [cuboctahedron]", "Ga1": "4 Hf at 2.73 Å, 4 Ga at 2.97 Å and 4 Al at 2.97 Å [cuboctahedron]", "Ga2": "4 Al at 2.73 Å, 4 Hf at 2.97 Å and 4 Ga at 2.97 Å [cuboctahedron]", "Al": "8 Ga (4 at 2.73 and 4 at 2.97 Å) and 4 Hf at 2.97 Å [cuboctahedron]"}, "shortest_distances_of_other_pairs_Å": {"Hf–Hf": 3.86, "Al–Al": 3.86}, "lowest_mixture_of_other_formulas": [{"formula": "HfGa3", "space_group": "I4/mmm", "share_of_atoms": 0.5, "formation_energy_eV_per_atom": -0.412, "structure_is_from": "the Materials Project"}, {"formula": "HfGaAl2", "space_group": "I4/mmm", "share_of_atoms": 0.5, "formation_energy_eV_per_atom": -0.451, "structure_is_from": "Alexandria"}], "energy_above_that_mixture_meV_per_atom": -14}, "notes_on_the_results": {"notes": ["The relaxed crystal is itself among the listed phases, one built by analogy with a form of ZrGa₂Al.", "No moments survive from a start with parallel spins."]}, "run_times": {"relaxation_and_ground_state": ["The learned potential PET-MAD, first guess at the structure, which DFT may not use (4 atoms): 9 s on 4 vCPUs (AMD EPYC).", "r²SCAN single point, 3 runs (4 atoms): from 7 s (147 k-points, spin-polarised) to 13 s (512 k-points, spin-polarised, light settings) on 4 vCPUs, summing to 28 s.", "r²SCAN relaxation (4 atoms, 600 k-points, 4 steps): 13 s on 4 vCPUs (Intel Xeon).", "r²SCAN relaxation (4 atoms, 3,200 k-points, 5 steps): 14 s on 16 vCPUs (AMD EPYC).", "r²SCAN single point with band energies (4 atoms, 600 k-points, bands at 278 k-points): 14 s on 4 vCPUs (Intel Xeon).", "r²SCAN single point with density of states (4 atoms, 2,025 k-points): 20 s on 4 vCPUs (AMD EPYC).", "r²SCAN+SOC single point with density of states (4 atoms, 2,025 k-points): 18 s on 16 vCPUs (AMD EPYC).", "Together these used 14 vCPU-minutes."]}}